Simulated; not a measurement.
{"formula": "Ag2Ga2TeSe3", "space_group": "C2", "property": "point defect", "of": {"defect": "Fe on Ga's site"}, "method": {"name": "r²SCAN+rVV10 supercell at one k-point, searched from several starting structures in PBEsol, corrected for its size, and set against HSE06's band edges", "program": "VASP 6.6.1, with our DFT code for the band edges and the permittivity, and pydefect 0.10.1 for the correction", "known_error": "Twenty-nine levels of Ti to Cu, nearly all in tetrahedral semiconductors, were 0.2 eV from measured ones on average, but both in gaps of over 3.5 eV were 0.8 too high; formation energies were 0.5 eV off for Schottky and Frenkel pairs, nearly all in halides, and a like calculation of neutral oxygen vacancies was 0.8 eV off."}, "notes": ["Charges from +3 to −3 were calculated, in a supercell of 48 atoms whose images lie 11.1 Å apart. There, at one mean-value k-point, away from Γ, VASP relaxed 33 defect structures with PBEsol, and then, with r²SCAN+rVV10, the best at each charge that the defect held. A relaxation stops, often at its first step in the second functional, once it is predicted to gain under 4 meV more in the first or 8 meV in the second, and that gain is counted. One that runs out of steps may have up to 50 meV left. The size correction (after Kumagai and Oba) uses a static permittivity of 10.8 to 11.1 by axis.", "Where Fe has a partly filled d or f shell, its levels are less sure, since r²SCAN misplaces such a shell.", "The remaining notes are on the crystal's structure and ground state.", "r²SCAN+rVV10 puts Cu's and Ag's filled d levels too high, so such a compound's gap is typically 0.6 to 1.1 eV too narrow, and can close."], "caution": "Some of these results are doubtful; see the notes after them.", "structure": {"cell": {"a": 12.629, "b": 6.01, "c": 6.144, "beta": 117.71}, "sites": [["Ag", "4c", 0.1343, 0, 0.8754], ["Ga", "4c", 0.1276, 0.4748, 0.3867], ["Te", "2a", 0, 0.7146, 0], ["Se", "2b", 0, 0.2561, 0.5], ["Se", "4c", 0.251, 0.2306, 0.286]], "relaxed_in": "r²SCAN+rVV10", "starting_structure": "a calculated one from the Materials Project"}, "values": {"host_band_gap_eV": 1.37, "stable_charges": [0, -1], "transition_levels": [{"charges": "0/-1", "above_valence_band_eV": 0.95, "below_conduction_band_eV": 0.42}], "formation_energy_with_fermi_level_at_valence_band_top_eV": {"+1": 0.56, "0": 0.33, "-1": 1.27, "-2": 3.52}, "formation_energy_with_fermi_level_in_mid_gap_eV": 0.33, "growth_for_these_energies": {"favours_the_defect": "most", "chemical_potentials_from_elements_at_0_K_eV": {"Fe": -0.39, "Ga": -1.13}, "in_equilibrium_with": ["the phases into which the crystal would decompose, in its place", "elemental Te", "solid Ag₂Te from the Materials Project", "solid Fe₄Se₅ from our own calculations", "solid AgGaSe₂ from the Materials Project"]}, "unpaired_electrons": {"0": 5, "-1": 4}, "capture_of_a_carrier": {"charge_before": -1, "captures": "hole", "zero_phonon_line_eV": 0.95, "relaxation_energy_eV": 0.09, "mean_phonon_energy_meV": null, "huang_rhys_factor": null, "classical_barrier_to_nonradiative_capture_eV": null, "emission_peak_if_radiative_eV": 0.86, "emission_width_at_300_K_eV": 0.16}}, "ground_state": {"method": "r²SCAN+rVV10", "program": "our DFT code", "energy_above_hull_meV_per_atom": 12, "magnetic_order": "none"}, "notes_on_the_results": {"notes": ["Aligned by the mean electrostatic potential, HSE06's valence-band top lies 0.32 eV below r²SCAN+rVV10's, and its conduction-band bottom 0.25 eV above r²SCAN+rVV10's, whose gap is 0.79 eV with the supercell's settings. These values leave out spin–orbit coupling, which narrows the ground state's gap by 0.07 eV. Unless it is said below, a deep level stays put while those edges move, so its depth changes by that edge's shift.", "No positive state was found to be stable in the gap (though the crossing (+1/0) lies only 0.24 eV inside the valence band).", "At a charge of −1, with four unpaired electrons and 91% of the atoms' spin on one Fe, it has 3 Se at 2.41 Å and 1 Te at 2.61 Å, where Ga had 3 Se at 2.42 Å and 1 Te at 2.60 Å. At a charge of 0, with five unpaired electrons and 81% of the atoms' spin on one Fe, it has 3 Se at 2.40 Å and 1 Te at 2.60 Å, where Ga had 3 Se at 2.42 Å and 1 Te at 2.60 Å.", "These energies put the crystal 12 meV per atom above its competing phases of other formulas, which is within the functional's error, so it is taken as level with them, which narrows the chemical potentials' range or fixes them.", "At a charge of −1 the defect can capture a hole from the valence-band top, which frees 0.95 eV. The atoms then move, by 1.8 amu^½ Å in mass-weighted distance, and give 0.09 eV to phonons, so the emission peaks at 0.86 eV. Of that relaxation, 0.05 eV is the correction for the cell's size, mostly for the ions' polarisation beyond it. The motion and its forces are only those within the cell. They relax too little within the cell for the phonons' energy to be told from noise, but by a classical estimate the band is 0.16 eV wide at half its height at 300 K. As it came, that energy is 26 meV, for a Huang–Rhys factor of 3.4, which is only for information. The two states' parabolas cross 2.1 eV up, which is the classical barrier to capture without light. Any error in HSE06's gap passes into these energies. This isn't the light of a transition within Fe's own d or f shells, which wasn't calculated. With so little relaxation the barrier can't be told from noise either. In our tests in GaN, this method's emission peaks were 0.15 to 0.9 eV too low.", "These numbers aren't settled, and are only for information. With the Fermi level at the valence-band top, the formation energy came out at 2.52 eV at a charge of +3 and 7.79 eV at −3.", "With the Fermi level at the valence-band top, the formation energy is 1.72 eV at a charge of +2. By these runs that charge is never stable, and in a larger cell the defect may not keep it.", "With the Fermi level less than 0.09 eV below the conduction-band bottom its energy is below zero, so it would form until it had pushed the Fermi level back.", "At a charge of +1, where it isn't stable, the last carriers may be the band's own, which only so small a cell holds near the defect. Only the nearest neighbours are listed, so longer bonds may be left out."]}, "run_times": {"this_property": ["Our DFT code, r²SCAN single point, 2 runs (8 atoms): 11 s (48 k-points) and 19 s (200 k-points) on 4 vCPUs.", "Our DFT code, r²SCAN single point with band energies, 3 runs (8 atoms): from 8 s (120 k-points, bands at 5 k-points) to 81 s (120 k-points, bands at 194 k-points) on 4 vCPUs, summing to 1.7 min.", "Our DFT code, HSE06 single point with band energies (8 atoms, 75 k-points, bands at 2 k-points): 1.7 min on 16 vCPUs (AMD EPYC).", "Our DFT code, r²SCAN DFPT Γ-point phonons, permittivity and Born charges with their ground state (8 atoms, 120 k-points, 7×7×7 k-mesh for the density and further k-points of its own for the field's response): 2.9 min on 16 vCPUs (AMD EPYC).", "pydefect, finite-size charge corrections, 38 runs: 2 to 3 s each on 4 vCPUs, summing to 80 s.", "Its runs, timed or not, include those on the perfect crystal, and any on an element, but not those behind its hull of competing phases."]}}